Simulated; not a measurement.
{"formula": "La2S3", "space_group": "P2_1/m", "property": "orbital make-up of the electronic states", "method": {"name": "r²SCAN+rVV10, with Löwdin's projections of the states", "program": "our DFT code", "known_error": "In our tests on 61 crystals, our DFT code and VASP agreed within 0.05 eV on a centre and 1 point on a share nine times in ten, but another choice of orbitals often changes a share by 10 to 60% of itself, and typically moves a centre by 0.1 eV, or by 0.3 for an early metal's d and 0.7 for a metal's p."}, "notes": ["Our DFT code projects the states on free atoms' orbitals, made orthogonal by Löwdin's method, and our own script averages over energy, so counts and shares are approximate.", "A shell's centre is the mean energy of the middle 80% of its filled states, over all its element's atoms, and its marks are the means around their 10% and 90% points. Its count includes its share of the bonds, so a formally empty shell has one too.", "Energies are from the valence-band top, and states are counted down to −12 eV, or −17 for La 5d and S 3p. A shell may have gaps between its marks, so its centre is a mean and needn't be a level. Weight in a distant band can pull a mark far out, and the centre too.", "The shares of the highest filled and the lowest empty state are means over any states that are degenerate with them. Those within 0.3 eV can differ, since a flatter band nearby can outweigh that state.", "The rest of the states lies in shells that aren't named, such as most elements' outer s, or in no orbital, as between the atoms. Most metals' empty p shells aren't projected on, so their neighbours' counts and shares take in part of that weight.", "The d shell of La is wide enough to take in part of the neighbours' states, so its weight in the filled states can be too high.", "The f shell of La is empty in the free atom, so its count is mixed in from other states, and its weight in the filled states depends much on the projection.", "r²SCAN puts the empty f levels of La too low, so their share of the lowest empty states can be too high.", "The remaining notes are on the crystal's structure and ground state.", "The gap in r²SCAN+rVV10 is typically 20 to 30% too narrow, by our tests."], "structure": {"cell": {"a": 11.457, "b": 4.194, "c": 11.813, "beta": 107.46}, "sites": [["La", "2e", 0.0471, 0.25, 0.188], ["La", "2e", 0.1625, 0.25, 0.5834], ["La", "2e", 0.4335, 0.25, 0.3295], ["La", "2e", 0.6831, 0.25, 0.0075], ["S", "2e", 0.1109, 0.25, 0.9591], ["S", "2e", 0.4027, 0.25, 0.5638], ["S", "2e", 0.4756, 0.25, 0.109], ["S", "2e", 0.7444, 0.25, 0.7791], ["S", "2e", 0.8133, 0.25, 0.2535], ["S", "2e", 0.9171, 0.25, 0.5999]], "relaxed_in": "r²SCAN+rVV10", "starting_structure": "a calculated one from the Open Quantum Materials Database"}, "values": {"filled_shells": {"La 5d": {"electrons_per_atom": 1.7, "centre_eV": null, "lower_mark_eV": null, "upper_mark_eV": -1.1}, "La 4f": {"electrons_per_atom": 0.2, "centre_eV": -1.3, "lower_mark_eV": -4.4, "upper_mark_eV": -0.5}, "S 3p": {"electrons_per_atom": 4.7, "centre_eV": -1.75, "lower_mark_eV": -2.9, "upper_mark_eV": -0.7}}, "shares_within_0.3_eV_of_the_valence_band_top_percent": {"S 3p": 87, "La 4f": 5, "La 5d": 4, "the rest": 4}, "shares_within_0.3_eV_of_the_conduction_band_bottom_percent": {"La 5d": 80, "La 4f": 8, "S 3p": 7, "the rest": 5}, "shares_of_the_highest_filled_state_percent": {"S 3p": 90, "La 4f": 6, "La 5d": 1, "the rest": 3}, "shares_of_the_lowest_empty_state_percent": {"La 5d": 81, "S 3p": 8, "La 4f": 7, "the rest": 5}}, "ground_state": {"method": "r²SCAN+rVV10", "program": "our DFT code", "energy_above_hull_meV_per_atom": 53, "magnetic_order": "none"}, "notes_on_the_results": {"notes": ["Part of La 5d lies far down, among the s bands, which pull its lower mark down to −11.3 eV, and can pull its centre too, which comes out at −3.16 eV, so neither is given as a value.", "The remaining notes are on the crystal's structure and ground state.", "The crystal lies 53 meV per atom above another structure of this formula, a measured one (COD 1527122) in space group Pnma."]}, "run_times": {"this_property": ["Our DFT code, r²SCAN+rVV10 single point with density of states (20 atoms, 54 k-points, 325-point k-mesh for the density of states): 47 s on 16 vCPUs (AMD EPYC)."]}}